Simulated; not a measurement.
{"formula": "Sc6Zn2Al", "space_group": "Immm", "property": "optical response and colour of a metal", "method": {"name": "r²SCAN", "program": "dft", "known_error": "In our tests on 21 metals, its reflectance near 633 nm missed the measured one by 4 percentage points in the median, but by 19 to 28 in copper, TiN and AuAl₂, and in an earlier test by 38 in VN."}, "notes": ["The spectrum is that of independent particles, without local fields or spin–orbit coupling. The free electrons' damping isn't calculated, but taken as 0.1 eV. The transitions between bands are smeared by 0.1 eV, and their lifetimes, which would smooth peaks and dips, are left out.", "A reflectance is a flat surface's at normal incidence, and the colour is that of its mirror reflection in daylight. They and ε are means over polarisations. The film is free-standing and has that mean ε, and the sunlight is AM1.5G. The sphere is far smaller than the wavelength, and a value for a range is a mean over photon energy.", "The lowest plasmon is taken as the first energy at which ε₁ rises through zero with an ε₂ under 2, or under 5 if that zero is sharp. The strongest peak of energy loss can lie far higher. Over 8 eV ε₁ often grazes zero, so the plasmon can be many eV wide, and another zero could have counted. Its energy hasn't been tested against measurement."], "values": {"unscreened_plasma_energy_of_free_electrons_eV": 1.55, "least_unscreened_plasma_energy_over_polarisations_eV": 1.32, "polarisation_of_plasmon_and_onset": "along c", "lowest_plasmon_eV": 13.27, "interband_onset_eV": null, "reflectance_percent": {"450 nm": 50, "550 nm": 56, "633 nm": 56, "650 nm": 58}, "permittivity_at_633_nm": {"ε1": -4.8, "ε2": 15}, "interband_ε2": {"0.5 eV": 72, "0.75 eV": 48, "1 eV": 40, "1.25 eV": 30, "1.5 eV": 27, "2 eV": 15, "3 eV": 8.1, "5 eV": 5.4}, "plasmonic_quality_−ε1/ε2_at_633_nm": 0.32, "colour_CIELAB": {"L*": 79, "a*": -1, "b*": 4, "C*": 4}, "sunlight_absorbed_by_an_opaque_piece_percent": 41, "daylight_through_a_10_nm_film_percent": 31, "width_of_hyperbolic_range_eV": 0.0, "absorption_of_a_small_sphere_in_water_um2_per_um3": {"400 to 700 nm": 23, "700 to 1350 nm": 5.2}, "mean_interband_ε2_from_800_to_2500_nm": 41}, "structure": {"cell": {"a": 8.959, "b": 9.167, "c": 9.369}, "sites": [["Sc", "8l", 0, 0.2188, 0.1814], ["Sc", "8m", 0.2989, 0, 0.2438], ["Sc", "8n", 0.3183, 0.2711, 0], ["Zn", "4e", 0.1404, 0, 0], ["Zn", "4i", 0, 0, 0.3709], ["Al", "2b", 0, 0.5, 0.5], ["Al", "2d", 0.5, 0, 0.5]], "relaxed_in": "r²SCAN", "starting_structure": "a calculated one from the Alexandria database"}, "ground_state": {"method": "r²SCAN", "program": "dft", "energy_above_hull_meV_per_atom": 58, "magnetic_order": "none"}, "notes_on_the_results": {"notes": ["The free electrons' plasma energy is 1.55 eV (1.6 along a, 1.3 along b and 1.7 along c). The plasmon is given for light polarised along c, where the crystal conducts best. That polarisation's ε₁ first rises through zero at 3.99 eV, but with an ε₂ of 5.7 that is too damped to count as a plasmon. The lowest zero that is sharp, or has little loss, is the plasmon at 13.27 eV.", "Up to 8 eV, the mean ε₂ of the transitions between bands has a local peak of 7.4 at 6.3 eV. For light polarised along c, the ε₂ of the transitions between bands is already over 1 at 0.3 eV, the lowest energy that is looked at, so no onset is given. A clear window, in which it stays under 1 just above the plasmon, is looked for only where the plasmon lies under 5 eV.", "At 633 nm, by axis, ε is −4.1 + 13i along a, −2.0 + 15i along b and −8.3 + 17i along c. Depending on the polarisation, it reflects 54% along a, 52% along b and 62% along c, a contrast of 10 points.", "The absorption of a small sphere of it in water has no strong, clear peak between 0.5 and 5 eV, but rises to 68 μm² per μm³ by 5 eV. The sphere's plasmon needs ε₁ near −3.5 and a small ε₂.", "From 4.31 eV to 5.31 eV, ε₁ is negative for one polarisation and positive for another, and that is the widest of several such stretches. But to count as hyperbolic it has to be larger in size than ε₂ in both, and no such range is 0.05 eV wide. Within that stretch it comes nearest at 4.93 eV, where ε is 0.81 + 5.1i along a, −0.31 + 6.1i along b and −0.88 + 5.4i along c."]}, "run_times": {"this_property": ["r²SCAN single point with independent-particle optics (18 atoms, 192 k-points, 48-point k-mesh for the optics, 263 bands, k·p interpolation between the k-points): 51 s on 16 vCPUs (AMD EPYC)."]}}